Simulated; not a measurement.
{"formula": "ScWO4", "space_group": "Cmmm", "property": "surface energy and band edges", "of": {"face": "(1 1 1)", "termination": "2 O, with ScW at 0.80 Å beneath it as cut"}, "method": {"name": "r²SCAN+U (U = 3 eV on W) on a slab, with HSE06 for the band edges that are marked so", "program": "dft", "known_error": "Magnets with a gap are untested, and on ten faces of other crystals ionisation energies were on average 0.8 eV too low in r²SCAN and 0.4 eV off in HSE06, and up to 1.7 and 1.1 too low. No slab in those tests had a U."}, "notes": ["Those differ slightly, which adds to the error of any difference between the runs, and can by itself fail a check.", "The slab was started in the crystal's magnetic order, and no other was tried at the face.", "The band edges are the crystal's own, and leave out the face's states in the gap.", "The moments are sizes, for each element's outermost atoms, however deep those lie. Each is within a sphere whose radius is about 0.4 of its atom's shortest bond, so a change in that bond at the face changes the value by that alone.", "The cut breaks 7.5 Sc–O (2.11 Å) and 7.5 W–O (2.03 Å) bonds per nm², for the two new faces together.", "In the slab's middle, the orbitals that have a U started from the crystal's own filling. Near its faces they went on from a thinner slab's, which had started from that too. The free atoms were slightly shaken. The outer ions' other fillings weren't searched, and one may lie lower.", "The slab is bare and stoichiometric. A learned potential (PET-OMat) chose its cut and starting positions, from which r²SCAN+U relaxed it, with its middle held. A reconstruction may have been missed.", "The values leave out spin–orbit coupling.", "The remaining notes are on the crystal's structure and ground state.", "The gap in r²SCAN+U may be too narrow, but a U on Mo or W can also open a gap in a crystal that is really a metal.", "The magnetic orders were compared without spin–orbit coupling, which is strong on W, and can change which is lowest.", "r²SCAN+U can choose the wrong magnetic order, or give one to a crystal that really has none.", "A U can give moments to a compound with one d electron that really has none, as it does the metal SrVO₃, and VO₂, whose ions really pair."], "caution": "Some of these results are doubtful; see the notes after them.", "values": {"surface_energy_J_per_m2": 1.3, "ionisation_energy_eV": 5.62, "electron_affinity_eV": 3.82, "ionisation_energy_hse06_eV": 5.34, "electron_affinity_hse06_eV": 3.69, "gap_at_face_eV": 1.64, "filled_surface_states_above_valence_top_eV": 0.16, "tensile_surface_stress_averaged_over_directions_N_per_m": 1.1, "outer_atoms_move_out_from_slab_middle_A": {"O": -0.05}, "moment_within_spheres_of_topmost_atoms_μB": {"W": 0.34}, "their_moment_within_spheres_in_the_crystal_μB": {"W": 0.45}}, "structure": {"cell": {"a": 6.546, "b": 6.709, "c": 3.197}, "sites": [["Sc", "2a", 0, 0, 0], ["W", "2c", 0.5, 0, 0.5], ["O", "4h", 0.2096, 0, 0.5], ["O", "4i", 0, 0.3135, 0]], "relaxed_in": "r²SCAN+U (U = 3 eV on W)", "starting_structure": "a calculated one, made by putting other elements into a structure from the Materials Project or the Crystallography Open Database and relaxing it with the learned potential PET-OMat", "slab": {"atoms": 72, "thickness_A": 15.8, "surface_cell": {"a": 5.67, "b": 9.37, "gamma": 91.2}}}, "ground_state": {"method": "r²SCAN+U", "program": "dft", "energy_above_hull_meV_per_atom": 0, "magnetic_order": "antiferromagnetic"}, "notes_on_the_results": {"notes": ["In HSE06 the crystal and the slab may have their open shells in different states, so its band edges are less sure.", "The remaining notes are on the crystal's structure and ground state.", "A U works against bonds between atoms of Mo or W, and favours moments in their place: in our tests with r²SCAN, it removed the pairs of MoO₂'s measured structure, and took the real La₂Mo₂O₇ from 9 to 67 meV per atom above the hull. Here such atoms have moments and lie near enough to bond, so those moments, the structure and any gap may be false, and the crystal may seem more stable than it is."]}, "run_times": {"this_property": ["The learned potential PET-OMat, first guess at the structure, which DFT may not use (12 atoms): 11 s on 4 vCPUs (AMD EPYC).", "The learned potential PET-OMat, screening and relaxations of candidate slabs, 3 runs (at most 96 atoms): from 90 s (1 face) to 6.8 min (13 faces) on 16 vCPUs (AMD EPYC), summing to 10 min.", "r²SCAN+U relaxation in a fixed cell, 10 runs (spin-polarised): from 17 s (12 atoms, 84 k-points, 6 steps) to 5.2 min (108 atoms, 6 k-points, cell with vacuum, 8 steps) on 16 vCPUs (AMD EPYC), summing to 21 min.", "r²SCAN+U single point, 3 runs (12 atoms, spin-polarised): from 15 s (112 k-points) to 19 s (120 k-points) on 4 vCPUs (AMD EPYC), summing to 50 s.", "r²SCAN+U single point, 10 runs (spin-polarised): from 10 s (12 atoms, 297 k-points) to 3.1 min (72 atoms, 27 k-points, cell with vacuum) on 16 vCPUs (AMD EPYC), summing to 11 min.", "r²SCAN+U single point with band energies, 3 runs (spin-polarised, cell with vacuum): from 2.8 min (72 atoms, 12 k-points, bands at 22 k-points) to 4.8 min (72 atoms, 27 k-points, bands at 29 k-points) on 16 vCPUs (AMD EPYC), summing to 11 min.", "r²SCAN+U single point with band energies (12 atoms, 70 k-points, bands at 1 k-point, spin-polarised): 11 s on 4 vCPUs (AMD EPYC).", "HSE06 single point with band energies (12 atoms, 70 k-points, bands at 7 k-points, spin-polarised): 30 s on 16 vCPUs (AMD EPYC).", "PBEsol+U single point, 2 runs (12 atoms, 18 k-points, spin-polarised): 5 to 6 s each on 4 vCPUs (Intel Xeon).", "PBEsol+U search for the lowest filling of the orbitals (12 atoms, 18 k-points, spin-polarised, light settings): 18 s on 4 vCPUs (AMD EPYC).", "HSE06 single point with band energies (12 atoms, 70 k-points, bands at 7 k-points, spin-polarised): 1.7 min on 16 vCPUs (AMD EPYC).", "HSE06 single point, unfinished (48 atoms, 12 k-points, spin-polarised, cell with vacuum): 5.0 h on 16 vCPUs (AMD EPYC).", "HSE06 single point (48 atoms, 6 k-points, spin-polarised, cell with vacuum): 36 min on 16 vCPUs (AMD EPYC).", "HSE06 single point (72 atoms, 4 k-points, spin-polarised, cell with vacuum): 49 min on 32 vCPUs (AMD EPYC).", "Together these used 131 vCPU-hours.", "These runs were for 3 cuts of its faces together."]}}